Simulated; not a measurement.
{"formula": "Y3Mg3IrPd2", "space_group": "P-62m", "property": "surface energy and work function", "of": {"face": "(1 0 -1 0)", "termination": "Y, with Pd at 0.44 Å beneath it as cut"}, "method": {"name": "r²SCAN on a slab", "program": "dft", "known_error": "In our r²SCAN tests, work functions were 0.2 eV too low on average and up to 0.7 (37 faces of 16 crystals), and five elements' mean surface energies within 21% of measurement; compounds' are untested."}, "notes": ["The surface stress is rough: in our test on one face of a metal, it went from 0.8 to 1.9 N/m with the mesh and the thickness.", "The cut breaks 13.2 Y–Mg (3.33 Å), 13.2 Y–Pd (3.04 Å) and 6.6 Mg–Pd (2.84 Å) bonds per nm², for the two new faces together.", "The slab is bare and stoichiometric. A learned potential (PET-OMat) chose its cut and starting positions, from which r²SCAN relaxed it. A reconstruction may have been missed, and no other thickness was tried.", "The values leave out spin–orbit coupling."], "structure": {"cell": {"a": 7.324, "c": 4.136}, "sites": [["Y", "3f", 0.4032, 0, 0], ["Mg", "3g", 0.7597, 0, 0.5], ["Ir", "1a", 0, 0, 0], ["Pd", "2d", "1/3", "2/3", 0.5]], "relaxed_in": "r²SCAN", "starting_structure": "a calculated one from the Open Quantum Materials Database", "slab": {"atoms": 18, "thickness_A": 12.7, "surface_cell": {"a": 4.14, "b": 7.32, "gamma": 90.0}}}, "values": {"surface_energy_J_per_m2": 1.17, "work_function_eV": 3.04, "tensile_surface_stress_averaged_over_directions_N_per_m": 0.6, "outer_atoms_move_out_from_slab_middle_A": {"Y": -0.17}}, "ground_state": {"method": "r²SCAN", "program": "dft", "energy_above_hull_meV_per_atom": 10, "magnetic_order": "none"}, "run_times": {"this_property": ["The learned potential PET-OMat, first guess at the structure, which DFT may not use (9 atoms): 8 s on 4 vCPUs (Intel Xeon).", "The learned potential PET-OMat, screening and relaxations of candidate slabs, 3 runs (at most 112 atoms): from 24 s (1 face) to 3.3 min (11 faces) on 16 vCPUs, summing to 4.2 min.", "r²SCAN relaxation in a fixed cell, 4 runs (cell with vacuum, 4 steps): from 23 s (27 atoms, 25 k-points) to 2.0 min (54 atoms, 18 k-points) on 16 vCPUs, summing to 3.9 min.", "r²SCAN single point, 5 runs: from 33 s (27 atoms, 64 k-points, cell with vacuum) to 1.9 min (54 atoms, 42 k-points, cell with vacuum) on 16 vCPUs, summing to 4.7 min.", "r²SCAN single point, 3 runs (9 atoms): from 27 s (1,024 k-points) to 1.9 min (1,260 k-points) on 4 vCPUs (AMD EPYC), summing to 4.2 min.", "Together these used 3.7 vCPU-hours.", "These runs were for 4 cuts of its faces together."]}}